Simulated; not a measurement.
{"formula": "RbMg(CO3)2", "space_group": "C2/c", "property": "relaxed structure and formation energy", "method": {"name": "r²SCAN", "program": "dft", "known_error": "On oxides and halides in our tests, it missed measured formation enthalpies by 0.07 eV per atom and volumes by 1% on average. Its competing phases and elements may have used any of our builds. Put on one zero, their energies agreed within 0.13 meV per atom in nine of ten, but about one magnetic run in fifty ended in another state."}, "notes": ["A learned potential took the relaxation's first steps, and DFT finished it. No distortion of lower symmetry was looked for, except any that an order of spins or orbitals brings, so the crystal may be unstable against one.", "The hull is built from a list of measured and predicted phases of these elements, in the same method. Most of those were relaxed by a learned potential and then loosely by DFT, which in a few left the potential's cell as it was.", "A label such as O1 counts that element's sites, in the structure's order.", "The formation energy is relative to bcc Rb, hcp Mg, graphite and O₂ molecules.", "Our list of phases has no other structure of this formula, so none was compared.", "r²SCAN can give a metal moments that are too large, or that the real one lacks, and can choose the wrong order."], "caution": "Some of these results are doubtful; see the notes after them.", "structure": {"cell": {"a": 8.516, "b": 9.524, "c": 6.983, "beta": 109.77}, "sites": [["Rb", "4e", 0, 0.1054, 0.25], ["Mg", "4e", 0, 0.6675, 0.25], ["C", "8f", 0.2025, 0.394, 0.1968], ["O", "8f", 0.0874, 0.3319, 0.0559], ["O", "8f", 0.1588, 0.1678, 0.7161], ["O", "8f", 0.1795, 0.4828, 0.7528]], "relaxed_in": "r²SCAN", "before_relaxation": {"source": "a calculated one from the Alexandria database", "space_group": "C2/c", "cell": {"a": 8.684, "b": 9.596, "c": 7.189, "beta": 110.36}, "sites": [["Rb", "4e", 0, 0.1094, 0.25], ["Mg", "4e", 0, 0.6673, 0.25], ["C", "8f", 0.2037, 0.3947, 0.1923], ["O", "8f", 0.0908, 0.3315, 0.0518], ["O", "8f", 0.1577, 0.1658, 0.7188], ["O", "8f", 0.1787, 0.4823, 0.7472]]}}, "values": {"formation_energy_eV_per_atom": -1.82, "energy_above_hull_meV_per_atom": 77, "cohesive_energy_eV_per_atom": 5.29, "band_gap_eV": 0.0, "states_at_fermi_level_per_eV_per_atom": 0.13, "unenhanced_sommerfeld_coefficient_mJ_per_K2_per_mol_of_atoms": 0.3, "density_g_per_cm3": 2.86, "volume_Å3_per_atom": 13.33, "magnetic_order": "ferromagnetic", "kind_of_order_is_decided_in_this_method": false, "net_moment_μB_per_formula_unit": 1.0, "dimensions_of_bonding": 3, "is_polar": false, "nearest_neighbours_Å": {"C–O": 1.27, "Mg–O": 2.01, "Rb–O": 2.78}, "neighbours": {"Rb": "8 O at 2.78 to 3.13 Å and 2 C at 3.16 Å [2 more C at 3.33 Å]", "Mg": "6 O (2 at 2.01, 2 at 2.09 and 2 at 2.14 Å) [MgO₆ octahedron, angles 84 to 95°]", "C": "3 O (2 at 1.27 and 1 at 1.28 Å) and 1 Rb at 3.16 Å", "O1": "1 C at 1.28 Å, 1 Mg at 2.01 Å and 1 Rb at 2.78 Å", "O2": "1 C at 1.27 Å, 1 Mg at 2.14 Å and 2 Rb at 2.98 and 3.13 Å", "O3": "1 C at 1.27 Å, 1 Mg at 2.09 Å and 1 Rb at 2.86 Å"}, "lowest_mixture_of_other_formulas": [{"formula": "MgCO3", "space_group": "R-3c", "share_of_atoms": 0.5, "formation_energy_eV_per_atom": -2.211, "structure_is_from": "the Materials Project"}, {"formula": "Rb2C2O5", "space_group": "P2_1", "share_of_atoms": 0.45, "formation_energy_eV_per_atom": -1.755, "structure_is_from": "our own calculations"}, {"formula": "O2", "space_group": "C2/m", "share_of_atoms": 0.05, "formation_energy_eV_per_atom": -0.028, "structure_is_from": "the Materials Project"}], "energy_above_that_mixture_meV_per_atom": 77}, "notes_on_the_results": {"notes": ["The states at the Fermi level are averaged over about 0.1 eV. Its bands overlap so little that this average may be what gives it most of them, so they and the Sommerfeld coefficient are only rough.", "Through its 6 O, Mg shares corners with 6 C. Through its 3 O, C shares corners with 3 Mg. That count leaves out Rb.", "The magnetic order is undecided, since a rougher run with opposed spins, which are slight within the atomic spheres, ended near or below parallel spins and wasn't followed up.", "Any gap is under 0.05 eV, as the valence and conduction bands touch or nearly do. They are at most 0.01 eV apart. The crystal's carriers and moments are those of holes in its anions' p bands. A functional without exact exchange spreads such holes too far, and so can a hybrid on the same symmetric structure. A real crystal would probably trap them, on single anions or in bonds between two, and not be a magnetic metal."]}, "run_times": {"relaxation_and_ground_state": ["The learned potential PET-MAD, first guess at the structure, which DFT may not use (20 atoms): 18 s on 4 vCPUs (AMD EPYC).", "r²SCAN single point, 2 runs (20 atoms): 22 s (45 k-points, spin-polarised) and 24 s (84 k-points, light settings) on 4 vCPUs (Intel Xeon).", "r²SCAN single point, 11 runs (20 atoms): from 9 s (84 k-points, spin-polarised, light settings) to 41 s (360 k-points, spin-polarised) on 16 vCPUs (Intel Xeon), summing to 3.3 min.", "r²SCAN relaxation, 3 runs (20 atoms): from 13 s (144 k-points, 6 steps) to 23 s (144 k-points, spin-polarised, 2 steps) on 16 vCPUs (Intel Xeon), summing to 58 s.", "r²SCAN single point with band energies, 3 runs (20 atoms, 360 k-points, spin-polarised): from 39 s (bands at 5 k-points) to 71 s (bands at 242 k-points) on 16 vCPUs (Intel Xeon), summing to 2.5 min.", "Together these used 1.9 vCPU-hours."]}}